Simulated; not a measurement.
{"material": "amorphous Al₆₁Li₂₀Sr₁₉ oxide", "nominal_atomic_percent": {"Al": 27.66, "Li": 9.07, "O": 54.65, "Sr": 8.62}, "how_its_cells_were_made": "The learned potential PET-MAD-S 1.6 cooled 6 melts of about 99 atoms (starting temperature 3300 to 4100 K) at 92 to 110 K/ps, with its pressure corrected to DFT's, to 45% of their starting temperature, and then to 300 K in a few ps. VASP, in r²SCAN+rVV10 without spin, then relaxed each glass's atoms and volume at 0 K. Springs kept the hot anions from pairing. So fast a quench leaves more disorder than a real glass has, and the composition may really crystallise or unmix.", "cell": "Number 6 of 6. One cell's values scatter about the glass's.", "atoms_in_the_cell": {"Al": 27, "Li": 9, "O": 53, "Sr": 8}, "structure": {"method": "A learned potential's quench, last relaxed in r²SCAN+rVV10 by our DFT code.", "cubic_cell_side_angstrom": 10.639, "positions_angstrom": {"Al": [[9.65, 9.49, 1.04], [1.62, 9.78, 9.65], [4.81, 6.17, 6.99], [2.3, 7.2, 0.27], [0.66, 3.95, 3.8], [1.99, 10.54, 4.2], [9.9, 5.07, 6.89], [8.68, 4.96, 2.17], [7.7, 6.99, 7.07], [1.93, 2.09, 6.07], [8.21, 10.23, 7.65], [0.54, 1.54, 1.98], [6.98, 10.14, 10.48], [5.79, 0.94, 2.26], [3.06, 10.03, 1.55], [6.45, 6.24, 4.2], [8.33, 5.13, 9.6], [4.46, 5.1, 10.14], [9.83, 6.13, 4.34], [0.94, 8.43, 3.22], [5.66, 9.07, 7.94], [2.3, 4.64, 6.42], [6.02, 3.91, 1.97], [8.58, 2.59, 8.05], [1.99, 4.23, 1.18], [0.19, 0.59, 7.58], [5.82, 1.5, 7.34]], "Li": [[4.3, 3.3, 7.93], [6.46, 2.3, 10.08], [8.23, 1.74, 1.67], [6.62, 4.38, 7.85], [9.63, 0.81, 10.1], [3.7, 0.5, 8.69], [10.37, 6.48, 1.15], [3.98, 7.96, 9.3], [3.96, 2.1, 0.07]], "O": [[2.55, 3.11, 7.4], [5.52, 2.89, 6.34], [10.18, 4.59, 5.11], [5.7, 4.77, 3.52], [5.61, 7.55, 3.51], [7.67, 1.26, 7.04], [8.55, 5.74, 0.62], [9.78, 9.91, 7.06], [2.32, 8.34, 1.7], [1.72, 10.58, 8.07], [9.22, 6.69, 6.22], [5.21, 10.51, 7.08], [4.75, 5.08, 8.38], [8.13, 6.03, 3.61], [1.88, 3.57, 5.1], [2.07, 8.11, 9.42], [8.03, 0.1, 9.26], [0.02, 2.34, 3.43], [10.31, 8.22, 2.02], [4.97, 2.51, 2.03], [0.96, 2.8, 0.84], [5.08, 1.87, 8.91], [7.28, 8.75, 7.21], [5.71, 9.16, 9.69], [10.64, 9.85, 10.25], [3.25, 3.91, 10.59], [4.63, 10.28, 2.27], [2.28, 4.39, 2.86], [1.36, 5.76, 0.51], [7.96, 9.08, 0.82], [10.08, 1.84, 8.6], [6.73, 0.95, 3.76], [1.04, 5.55, 7.11], [9.72, 0.57, 1.63], [9.81, 5.09, 8.71], [3.64, 5.59, 5.83], [6.72, 0.95, 0.79], [4.57, 7.81, 7.48], [0.4, 9.8, 4.25], [4.0, 6.71, 0.09], [1.94, 0.47, 2.47], [0.7, 7.05, 4.31], [2.95, 1.0, 5.15], [7.73, 3.5, 2.26], [2.93, 10.59, 10.53], [6.4, 6.22, 6.02], [0.35, 1.46, 6.1], [7.35, 6.22, 8.59], [10.3, 5.12, 2.72], [7.71, 3.43, 9.35], [8.52, 3.85, 6.86], [5.86, 4.83, 0.52], [2.73, 8.94, 4.2]], "Sr": [[0.94, 8.05, 6.67], [3.32, 6.59, 3.52], [1.02, 3.77, 9.21], [4.07, 3.05, 4.24], [6.37, 7.31, 0.96], [5.07, 9.66, 4.66], [7.45, 3.21, 4.88], [9.3, 0.57, 4.52]]}}, "density": {"method": "The volume that VASP's r²SCAN+rVV10 gave after the learned potential's quench.", "known_error": "It was 4% from the measured density (root mean square) in 45 oxide glasses and dense films.", "g_per_cm3": 3.23}, "thermal_conductivity": {"method": "Calculated by the harmonic theory of Allen and Feldman, in r²SCAN+rVV10 without spin, by our plane-wave PAW DFT code. That relaxed the cell's atoms again at its volume, to 0.003 eV/Å, and found its force constants by perturbation theory, at 500 eV and Γ. They were interpolated to 4×4×4 wavevectors, with the long-ranged forces of the Born charges. A mode's diffusivity sums its couplings to the others by the heat flux, and we gave that sum's delta function a Gaussian's standard deviation of 1.4 meV, which is four spacings of the lower half of the modes. The modes have Bose–Einstein statistics, and the structure is frozen at every temperature. Anharmonicity, the long free paths of sound waves, any electrons' heat and a film's interfaces are left out.", "known_error": "It usually reads low, and it failed its check on films. For about 55 bulk oxide glasses at room temperature, it gave a median 0.8 of the measured value, and 0.65 to 1.1 for eight in ten. About a quarter of those were measured as diffusivities, which we multiplied by our own heat capacities. For 19 oxide and nitride films the median was 0.8 too, but that range was 0.5 to 1.6, and it predicted the changes between one laboratory's films no better than assuming none. In–Zn and In–Ga–Zn oxides read 0.45 to 0.75, and no oxide of Hf or Zr could be checked. Other temperatures are nearly unchecked, and the cold values can be much lower still, as Si₃N₄'s was at 100 K.", "at_300_k_w_per_m_k": 0.984, "along_x_y_and_z_at_300_k_w_per_m_k": [0.989, 1.08, 0.884], "by_temperature_w_per_m_k": {"100 K": 0.439, "150 K": 0.646, "200 K": 0.796, "250 K": 0.905, "300 K": 0.984, "400 K": 1.09, "500 K": 1.15, "600 K": 1.18}}, "dielectric_response": {"method": "Perturbation theory in r²SCAN+rVV10 by our DFT code, on a shifted 2×2×2 mesh, with the ions' part from the harmonic modes at Γ. One soft mode can dominate that part in a cell.", "known_error": "These weren't themselves checked against measurements. In 356 oxide cells both constants were a median 2% above those of a method in VASP, whose static constant erred by about 25% against measured oxides. That one was 1.6 to 1.8 times too high for five of nine films with much La or Zr, and only 0.4 to 0.6 of the four highest measured constants, those of Nb₂O₅, SrTa₂O₆, LaLuO₃ and a bismuth borate.", "electronic_dielectric_constant": 2.77, "static_dielectric_constant": 9.21, "mean_born_charges_e": {"Al": 2.53, "Li": 1.03, "O": -1.83, "Sr": 2.42}}, "run_times": ["r²SCAN+rVV10 relaxation, perturbation theory with a field and Allen–Feldman sums in our DFT code (97 atoms): 351 s on 16 vCPUs (AMD EPYC)."]}